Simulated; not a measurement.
{"step": "CCHCHO* + O* → CCHCO* + OH*", "face": "Pt(111)", "about": "Part of a network of reactions for the thermal atomic layer deposition of Pt on itself. The slab was cut from the crystal at rev-vdW-DF2's lattice (a = 3.954 Å), and is 6.8 Å thick, with its lowest 50% of atoms held. In rev-vdW-DF2's tests of this slab with Cl, CO and an adatom, a finer k-mesh than the energies' moved an energy of adsorption by up to 0.02 eV (1.5%), a wider cell (where the site was the same) by 0.03 eV (1.7%), and more held layers by 0.04 eV (2.7%), where the percentages are of those energies' mean size.", "method": "Plane-wave PAW DFT in our DFT code. rev-vdW-DF2 made the structures and vibrations, from starts that learned potentials proposed, and r²SCAN+rVV10, optB88-vdW and RPBE are single points on those structures. optB88-vdW is close kin to rev-vdW-DF2, so their agreement shows little, and RPBE has no dispersion, so it binds large fragments too weakly. A star marks what is adsorbed. Each fragment is alone in its cell on a clean face, where a film that grows is crowded and rough. Energies are electronic, with no zero-point energy unless they say so. The slab is Pt76, with its lowest 38 atoms held, in a cell of 1.29 nm² by 25 Å, with a dipole correction. Its k-mesh is 2×2 shifted for structures and 3×3 shifted for energies, which are extrapolated from a Gaussian smearing of 0.2 eV. Each energy had a search for lower electronic states. rev-vdW-DF2's also tested for a magnet, and the other methods have spin only where it found one. Wavenumbers are with the slab held still, so by the reduced mass the stretch of a bond to one of its atoms is too low, by up to about half where that atom is much the lighter. Reactants and products are each at their lowest found, and apart, from runs that aren't among those timed here. Atoms count as bonded within 1.22 times the sum of their covalent radii plus 0.1 Å, and hollows of different stacking aren't told apart.", "search": "The learned potential PET-MAD began 18 scans and 40 guesses with the bonds half made, and refined the lowest, which it also tried at 24 other places. Another learned potential climbed from 32 copies of the lowest tops. DFT tried 2 of the lowest paths, and a lower one may exist. Moves between sites and conformers are taken to be faster than the step. One calculator jumped between all these structures, which is the likely cause of any warning on its trajectory's energy.", "known_errors": ["Against 15 barriers of small molecules on Ru, Rh, Ir and NiAl, derived from measurements (three are those of functionals that match molecular beams, one of them RPBE), the mean absolute error was 0.41 eV (46% of the mean size) in rev-vdW-DF2, 0.50 (55%) in r²SCAN+rVV10, 0.35 (39%) in optB88-vdW and 0.16 (18%) in RPBE. On average rev-vdW-DF2 put the 7 from the gas 0.56 eV (77%) too low, the 5 splittings on the surface 0.29 eV (31%) too low and the 3 recombinations 0.28 eV (22%) too high. In rev-vdW-DF2, 29 differences between them of over 0.2 eV (0.87 on average) were 58% off, and 86% had the right sign. So rev-vdW-DF2 missed our pass mark (0.2 eV and 25%, with differences under 50% off and 85% right in sign). RPBE met it. Trends between faces are barely tested. No measured case had a halogen, a precursor or a large ligand, or was on Mo or a silicide.", "A random 162 steps were searched again on PET-MAD alone, about three times as hard and from another seed. In rev-vdW-DF2 its top was over 0.1 eV lower (about 14% of a typical barrier) in 24, and that much higher in 11. Only 10 of the lower ones were converged saddles that lead to the products, and those were at most 0.5 eV lower.", "As a test of the program alone, VASP made r²SCAN+rVV10 single points on the same structures for 1099 steps of smaller fragments without spin. Its barriers differed from our DFT code's by a mean 0.004 eV (0.6% of their mean size), and by at most 0.03."], "outcome": "The top is a saddle that was converged on DFT's forces, with a negative curvature along its mode. DFT relaxations from its two sides gave the structures before and after it. Those could stop at 0.05 eV/Å, so either may be a shelf and no true minimum.", "top_above_the_reactants_eV": {"rev-vdW-DF2": 1.37, "r²SCAN+rVV10": 1.55, "optB88-vdW": 1.43, "RPBE": 1.29, "range": "0.26 eV, 18% of their mean size (0.18 eV without RPBE)"}, "reaction_energy_eV": {"rev-vdW-DF2": -0.32, "r²SCAN+rVV10": -0.26, "optB88-vdW": -0.29, "RPBE": -0.49, "range": "0.23 eV, 68% of their mean size (0.06 eV without RPBE)", "signs": "agree"}, "rates": {"about": "By transition-state theory, at kT/h over the highest in free energy of the top and the two sides, with no tunnelling, diffusion or count of equivalent paths. Where two fragments meet, a constant is per site, and is to be multiplied by both coverages. The adsorbate's atoms vibrate harmonically on a rigid slab, with imaginary modes and those under 50 cm⁻¹ raised to that, which understates the entropy of what is loosely bound.", "°C": [200, 300, 400], "forward": {"rev-vdW-DF2_zero_point_change_to_the_top_eV": -0.17, "rev-vdW-DF2_prefactor_over_the_top_at_300_°C_per_s": "1.3e+13", "log10_rate_constant_per_s": {"rev-vdW-DF2": [0.2, 2.6, 4.2], "r²SCAN+rVV10": [-1.7, 0.9, 2.8], "optB88-vdW": [-0.4, 2.0, 3.7], "RPBE": [1.0, 3.2, 4.8], "range": [2.7, 2.3, 2.0], "range_without_RPBE": [1.9, 1.7, 1.4]}}, "backward": {"rev-vdW-DF2_zero_point_change_to_the_top_eV": -0.14, "rev-vdW-DF2_prefactor_over_the_top_at_300_°C_per_s": "4.6e+12", "log10_rate_constant_per_s": {"rev-vdW-DF2": [-3.8, -0.9, 1.1], "r²SCAN+rVV10": [-5.2, -2.0, 0.2], "optB88-vdW": [-4.2, -1.2, 0.9], "RPBE": [-4.8, -1.7, 0.4], "range": [1.4, 1.1, 0.9], "range_without_RPBE": [1.4, 1.1, 0.9]}}}, "in_rev-vdW-DF2": {"apart": {"CCHCHO*": "C to 3 Pt; C to 1 Pt; O to 1 Pt", "O*": "O to 3 Pt", "CCHCO*": "C to 3 Pt; C to 1 Pt (×2)", "OH*": "O to 2 Pt"}, "along_the_path": {"before": {"eV_against_the_top_on_the_structures_mesh": -0.89, "parting_C4–H5_Å": 1.11, "forming_H5–O7_Å": 2.18, "bonded": "C to 3 Pt; C to 1 Pt; O to 3 Pt"}, "top": {"eV_against_the_top_on_the_structures_mesh": 0.0, "parting_C4–H5_Å": 1.28, "forming_H5–O7_Å": 1.51, "bonded": "C to 3 Pt; C to 1 Pt (×2); O to 2 Pt"}, "after": {"eV_against_the_top_on_the_structures_mesh": -1.59, "parting_C4–H5_Å": 2.81, "forming_H5–O7_Å": 0.98, "bonded": "C to 3 Pt; C to 1 Pt (×2); O to 1 Pt"}}, "at_the_top": {"bonds_to_the_slab_Å": {"C1–Pt(s)": [1.97, 1.99, 2.1], "C2–Pt(s)": [2.18], "C4–Pt(s)": [2.47], "O7–Pt(s)": [1.99, 2.07]}, "own_bonds_Å": {"C1–C2": 1.42, "C2–H3": 1.09, "C2–C4": 1.5, "C4–H5": 1.28, "C4–O6": 1.21}, "bader_charge_e": -0.78, "bader_charges_e": {"C1": -0.23, "C2": -0.05, "H3": 0.11, "C4": 0.88, "H5": 0.23, "O6": -1.02, "O7": -0.72}, "work_function_eV": {"clean": 5.95, "with_it": 5.99}, "d_band_centre_of_the_bonded_atoms_when_clean_eV": -2.18, "largest_move_of_a_slab_atom_Å": 0.23, "wavenumbers_cm-1": "750i 96 132 224 293 332 361 381 430 446 530 589 684 837 930 1052 1134 1267 1289 1698 3051", "structure_Å": "C1 0.00 0.00 1.09; C2 -0.85 0.64 2.03; H3 -0.46 1.32 2.79; C4 -2.23 0.12 2.29; H5 -2.42 -1.01 1.72; O6 -2.94 0.45 3.21; O7 -1.80 -2.37 1.50; Pt(s) -0.49 -1.65 0.08; Pt(s) -1.04 1.50 0.03; Pt(s) 1.73 0.22 0.17; Pt(s) -3.25 -0.17 0.06; Pt(s) -2.86 -3.25 0.06"}}, "run_times": ["a search for a fragment's poses with the learned potential PET-MAD (82 atoms): 591 s on 16 vCPUs (AMD EPYC).", "a search for a step's saddles with the learned potential PET-MAD (83 atoms): 2,399 s on 16 vCPUs (Intel Xeon).", "rev-vdW-DF2 search for a saddle and its ends in our DFT code, with the learned potential PET-MAD choosing the steps (83 atoms): 3,554 s on 16 vCPUs (Intel Xeon).", "rev-vdW-DF2 relaxation of a slab in our DFT code (76 atoms): 85 s on 16 vCPUs (Intel Xeon).", "rev-vdW-DF2 single point on a slab in our DFT code, with a search for lower electronic states, 3 runs (76 to 83 atoms): 26 to 1,775 s each on 16 vCPUs (AMD EPYC, Intel Xeon).", "r²SCAN+rVV10 single point on a slab in our DFT code, with a search for lower electronic states, 2 runs (76 to 83 atoms): 201 to 239 s each on 16 vCPUs (AMD EPYC).", "optB88-vdW single point on a slab in our DFT code, with a search for lower electronic states, 2 runs (76 to 83 atoms): 106 to 309 s each on 16 vCPUs (AMD EPYC, Intel Xeon).", "RPBE single point on a slab in our DFT code, with a search for lower electronic states, 2 runs (76 to 83 atoms): 88 to 226 s each on 16 vCPUs (Intel Xeon).", "searches for saddles and their ends with a learned potential, and not DFT (83 atoms): 33 s on one shared H100.", "rev-vdW-DF2 force constants of an adsorbate by finite differences in our DFT code, 2 runs (83 atoms): 562 to 849 s each on 16 vCPUs (Intel Xeon)."]}